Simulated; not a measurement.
{"material": "amorphous SiO₂/largely crystalline HfO₂ with an oxide layer of 50% Lu and 50% Mg", "family": "dipole layers between amorphous silica and largely crystalline hafnia", "design": {"dopant": "Mg", "codopant": "Lu", "share": 50}, "added_cations_1e14_per_cm2": {"Lu": 3.63, "Mg": 3.63}, "method": "Learned potentials made this structure. NEP89 quenched the two films, and PET-MAD relaxed them, and then, with every mass set to 25 u, melted the middle of the stack at 5000 K, held it at 3200 K for 4.5 ps, cooled it to 1400 K in 9 ps and then to 100 K, and relaxed it. r²SCAN at 500 eV (PAW, Γ point, dipole correction) then relaxed it for up to 12 steps, towards 0.12 eV/Å. Atoms tagged 0 stayed where the potentials put them, and those tagged 2 moved as one body. The undoped stacks' and crystalline oxides' values were calculated beforehand in the DFT code, with the same PAW files. A threshold shift is the vacuum step of a blank, which is the same stack with a layer of HfO₂, less this stack's.", "check_against_measurements": "This method missed its check: for six elements, differences between mean shifts were 0.32 V off, where 0.25 was allowed and predicting no change gives 0.44. That supports a large change's direction, and not its size. The other quantities are unchecked. No measured shift was compared for Lu.", "limits": "There is no silicon channel, gate metal or fixed charge, and the layer was put at the interface by hand. The potentials have no explicit long-range electrostatics. PET-MAD's energies favour large dipoles more than r²SCAN's do, so it probably exaggerates differences between layers. The slab's free faces can set its gap. The melt's height is fixed by an assumed volume for each oxide, which the added thickness mostly repeats.", "note": "This is one small glass. Its step scatters from glass to glass by 0.6 to 1.2 V, depending on the layer, so only the mean of many is a prediction. A state's shares are as the DFT code divides it among the atoms, and another division would give other shares.", "zero_of_the_shifts": "The blank only adds HfO₂ to HfO₂, which should shift nothing, yet its vacuum step lies 0.26 ± 0.05 V from that of the stack with no layer, for an unknown cause. So the zero of these shifts is unsure by about that much, and those from the blank were mostly more negative than the measured ones.", "threshold_shift_of_all_cells_V": {"mean": -0.289, "standard_error": 0.077, "cells": 128, "mean_from_the_stack_with_no_layer": -0.025}, "r2SCAN": {"vacuum_step_hafnia_less_silica_eV": -2.655, "slab_gap_eV": 2.535, "highest_filled_state_shares": {"O": 0.92, "Si": 0.02, "Hf": 0.0, "Lu": 0.05, "Mg": 0.01}, "lowest_empty_state_shares": {"O": 0.39, "Si": 0.0, "Hf": 0.61, "Lu": 0.0, "Mg": 0.0}, "threshold_shift_V": 1.266, "largest_force_left_eV_per_angstrom": 0.103, "dopants": {"Lu": {"effective_coordination_number": 5.66, "oxygen_bond_angstrom": 2.239, "share_of_its_oxygens_on_Si": 0.45, "share_of_its_oxygens_on_Hf": 0.65}, "Mg": {"effective_coordination_number": 4.15, "oxygen_bond_angstrom": 1.984, "share_of_its_oxygens_on_Si": 0.65, "share_of_its_oxygens_on_Hf": 0.47}}, "Si_O_Si_bridges": 38, "oxygens_on_one_Si": 19, "O_O_bonds": 0}, "structure_from_the_learned_potentials": {"cell_angstrom": [10.5, 10.5, 28.0], "elements": "O O O Si O O Si Si O O O O O O Si O O Si Si O O O Si O O Si Si Si Si O O O Si Si O O O O O O O O O Si O Si O O O O O O Si Si Si O Si O Si O Si O O Si O Si Si O O O O O O O Hf O O O Hf O O O Hf O O O O Hf Hf Hf O Hf Hf Hf O Hf Hf O Hf O Hf Hf O O O Hf Hf O O O O O Hf O O O Hf O O O Hf Hf O Hf O Hf Hf O O O O O O O O O Hf O O O O O O O Lu O Mg Mg O O O O O O O O Mg Mg Lu Lu Lu O", "tags": "001010111011001110000110000011110101011110001100110011000111111100001100212122211211121222112121112111212212211112122212222121111112221122221212111111111111111111", "positions_angstrom": [[1.993, 1.491, 8.626], [4.124, 2.274, 7.229], [10.47, 7.332, 11.793], [9.264, 4.665, 5.705], [8.873, 8.871, 9.874], [5.684, 2.677, 5.198], [5.28, 9.39, 9.022], [3.192, 3.095, 11.208], [8.087, 0.684, 10.22], [8.797, 4.752, 7.26], [0.407, 9.884, 12.004], [0.543, 5.861, 9.596], [2.145, 7.383, 7.69], [10.11, 0.345, 8.382], [7.452, 4.151, 13.599], [8.625, 5.831, 10.734], [3.354, 3.434, 9.589], [0.971, 0.713, 7.619], [4.201, 2.12, 5.624], [4.209, 0.537, 5.262], [8.827, 8.846, 5.715], [4.514, 2.478, 11.793], [8.712, 10.276, 9.058], [0.707, 1.694, 6.336], [6.186, 9.282, 5.694], [2.077, 8.446, 6.457], [9.853, 7.606, 6.025], [4.667, 9.713, 6.082], [9.197, 1.976, 14.451], [2.563, 8.617, 14.838], [0.192, 4.768, 12.06], [6.829, 4.655, 9.259], [0.854, 7.152, 8.654], [7.878, 4.353, 10.534], [7.365, 2.613, 7.329], [4.482, 7.515, 13.707], [4.688, 10.034, 7.671], [3.702, 10.212, 13.269], [2.716, 1.7, 14.987], [1.138, 8.358, 9.751], [9.509, 1.341, 13.014], [10.065, 7.369, 7.651], [2.804, 2.816, 5.051], [7.881, 3.848, 8.246], [5.989, 8.01, 8.968], [6.378, 1.571, 14.4], [1.689, 9.894, 7.061], [1.978, 3.761, 7.328], [8.83, 3.574, 14.307], [7.209, 5.703, 13.906], [3.549, 8.567, 5.781], [7.71, 10.076, 7.718], [3.339, 8.637, 13.329], [2.41, 3.208, 15.423], [2.926, 2.761, 8.196], [8.186, 3.61, 5.032], [1.425, 3.113, 5.942], [4.915, 10.172, 10.294], [1.0, 8.536, 11.362], [9.344, 6.624, 17.271], [1.569, 4.738, 12.952], [7.463, 3.862, 11.985], [1.742, 6.064, 13.864], [10.258, 5.936, 11.032], [9.304, 6.249, 5.288], [7.235, 2.443, 5.706], [7.643, 9.903, 6.107], [7.726, 0.898, 5.416], [8.801, 3.419, 9.562], [1.904, 2.161, 11.561], [0.268, 4.088, 5.372], [0.856, 7.983, 5.473], [8.28, 4.805, 22.916], [6.906, 8.327, 19.031], [1.736, 3.052, 22.54], [9.436, 2.983, 17.359], [8.278, 1.306, 22.911], [0.264, 10.054, 21.154], [9.651, 8.303, 21.441], [4.124, 1.223, 19.308], [6.246, 8.228, 15.73], [0.262, 3.055, 21.152], [6.71, 7.644, 13.75], [9.267, 10.087, 17.171], [9.078, 4.804, 19.248], [2.987, 10.06, 20.956], [4.136, 8.254, 19.266], [1.736, 10.053, 22.542], [1.737, 6.552, 22.535], [6.987, 6.553, 22.543], [6.658, 10.143, 17.371], [2.672, 3.076, 18.842], [4.402, 8.305, 21.438], [2.726, 10.058, 18.787], [3.031, 8.305, 22.908], [8.054, 10.069, 18.874], [5.519, 8.304, 17.562], [8.224, 8.917, 14.082], [6.983, 3.052, 22.54], [10.469, 1.497, 15.328], [8.132, 2.926, 18.844], [8.124, 6.668, 18.832], [0.588, 1.304, 22.968], [6.971, 8.24, 11.908], [3.031, 4.802, 22.906], [9.65, 1.303, 21.44], [0.139, 1.24, 17.356], [5.839, 8.307, 22.968], [5.512, 3.052, 21.15], [4.124, 9.998, 17.285], [9.424, 1.245, 19.24], [1.591, 4.854, 18.954], [5.443, 1.321, 17.696], [2.989, 6.555, 20.952], [1.536, 6.586, 16.867], [5.515, 6.555, 21.153], [4.398, 1.302, 21.44], [0.59, 4.806, 22.966], [6.288, 3.197, 14.234], [8.238, 10.054, 20.957], [6.986, 10.053, 22.54], [9.648, 4.804, 21.441], [8.281, 8.303, 22.914], [5.06, 4.703, 17.313], [0.59, 8.301, 22.966], [2.746, 6.624, 18.797], [2.874, 6.646, 15.324], [6.496, 0.672, 13.084], [1.579, 1.416, 18.899], [4.046, 2.864, 17.402], [5.346, 1.107, 15.553], [8.237, 6.553, 20.958], [0.265, 6.553, 21.146], [5.838, 4.803, 22.965], [6.89, 1.306, 19.158], [4.182, 4.84, 19.133], [4.402, 4.803, 21.436], [5.836, 1.303, 22.966], [2.984, 3.049, 20.953], [3.029, 1.305, 22.916], [6.52, 3.288, 17.614], [8.234, 3.057, 20.956], [1.632, 8.271, 18.99], [5.517, 10.054, 21.147], [8.45, 10.036, 12.031], [1.522, 3.197, 16.848], [7.459, 7.578, 10.141], [7.759, 9.789, 15.722], [9.404, 8.368, 19.283], [7.861, 1.286, 15.166], [2.462, 8.23, 12.04], [2.824, 4.542, 11.97], [6.477, 6.082, 17.828], [1.417, 10.132, 17.182], [4.087, 6.699, 17.104], [3.465, 4.543, 15.617], [3.625, 0.039, 15.33], [4.926, 0.654, 11.902], [1.231, 1.114, 13.119], [0.168, 8.352, 17.438], [0.047, 4.844, 17.443], [1.416, 3.585, 14.126]]}, "structure_after_r2SCAN": {"cell_angstrom": [10.5, 10.5, 28.0], "elements": "O O O Si O O Si Si O O O O O O Si O O Si Si O O O Si O O Si Si Si Si O O O Si Si O O O O O O O O O Si O Si O O O O O O Si Si Si O Si O Si O Si O O Si O Si Si O O O O O O O Hf O O O Hf O O O Hf O O O O Hf Hf Hf O Hf Hf Hf O Hf Hf O Hf O Hf Hf O O O Hf Hf O O O O O Hf O O O Hf O O O Hf Hf O Hf O Hf Hf O O O O O O O O O Hf O O O O O O O Lu O Mg Mg O O O O O O O O Mg Mg Lu Lu Lu O", "tags": "001010111011001110000110000011110101011110001100110011000111111100001100212122211211121222112121112111212212211112122212222121111112221122221212111111111111111111", "positions_angstrom": [[1.993, 1.491, 8.626], [4.124, 2.274, 7.229], [10.551, 7.276, 11.783], [9.264, 4.665, 5.705], [8.897, 8.905, 9.865], [5.684, 2.677, 5.198], [5.285, 9.323, 8.974], [3.35, 3.09, 11.144], [8.046, 0.713, 10.162], [8.797, 4.752, 7.26], [0.458, 9.837, 11.962], [0.596, 5.841, 9.57], [2.145, 7.383, 7.69], [10.11, 0.345, 8.382], [7.579, 4.15, 13.544], [8.679, 5.83, 10.712], [3.436, 3.454, 9.544], [0.971, 0.713, 7.619], [4.201, 2.12, 5.624], [4.209, 0.537, 5.262], [8.827, 8.846, 5.715], [4.705, 2.506, 11.695], [8.706, 10.3, 9.025], [0.707, 1.694, 6.336], [6.186, 9.282, 5.694], [2.077, 8.446, 6.457], [9.853, 7.606, 6.025], [4.667, 9.713, 6.082], [9.324, 1.97, 14.276], [2.711, 8.56, 14.645], [0.254, 4.685, 11.952], [6.852, 4.663, 9.273], [0.854, 7.152, 8.654], [7.933, 4.353, 10.504], [7.365, 2.613, 7.329], [4.549, 7.343, 13.517], [4.688, 10.034, 7.671], [3.986, 10.095, 13.11], [2.874, 1.607, 14.76], [1.116, 8.374, 9.714], [9.602, 1.384, 12.82], [10.065, 7.369, 7.651], [2.804, 2.816, 5.051], [7.881, 3.848, 8.246], [6.032, 7.968, 8.854], [6.522, 1.571, 14.244], [1.689, 9.894, 7.061], [1.978, 3.761, 7.328], [8.97, 3.574, 14.219], [7.348, 5.691, 13.87], [3.549, 8.567, 5.781], [7.71, 10.076, 7.718], [3.496, 8.568, 13.139], [2.583, 3.118, 15.192], [2.926, 2.761, 8.196], [8.186, 3.61, 5.032], [1.425, 3.113, 5.942], [4.875, 10.025, 10.278], [1.045, 8.494, 11.319], [9.48, 6.544, 16.954], [1.633, 4.671, 12.824], [7.539, 3.848, 11.951], [1.76, 5.994, 13.744], [10.308, 5.902, 10.992], [9.304, 6.249, 5.288], [7.235, 2.443, 5.706], [7.643, 9.903, 6.107], [7.726, 0.898, 5.416], [8.84, 3.415, 9.535], [2.096, 2.115, 11.482], [0.268, 4.088, 5.372], [0.856, 7.983, 5.473], [8.418, 4.713, 22.616], [7.067, 8.229, 18.747], [1.874, 2.96, 22.24], [9.604, 2.896, 17.085], [8.416, 1.213, 22.612], [0.402, 9.961, 20.855], [9.789, 8.21, 21.142], [4.268, 1.141, 19.037], [6.264, 8.259, 15.451], [0.4, 2.962, 20.853], [6.833, 7.603, 13.574], [9.416, 10.005, 16.889], [9.233, 4.72, 18.954], [3.125, 9.968, 20.657], [4.282, 8.156, 18.988], [1.874, 9.961, 22.243], [1.875, 6.459, 22.236], [7.125, 6.46, 22.244], [6.794, 10.06, 17.141], [2.819, 3.005, 18.546], [4.541, 8.213, 21.139], [2.859, 9.975, 18.501], [3.169, 8.213, 22.609], [8.213, 9.972, 18.587], [5.643, 8.223, 17.31], [8.361, 8.845, 13.905], [7.121, 2.96, 22.241], [10.613, 1.431, 15.097], [8.294, 2.842, 18.55], [8.275, 6.574, 18.52], [0.726, 1.212, 22.669], [6.976, 8.235, 11.768], [3.169, 4.71, 22.607], [9.788, 1.211, 21.141], [0.292, 1.143, 17.107], [5.977, 8.214, 22.669], [5.65, 2.96, 20.851], [4.27, 9.915, 17.042], [9.585, 1.153, 18.959], [1.725, 4.771, 18.687], [5.604, 1.252, 17.468], [3.127, 6.462, 20.653], [1.705, 6.505, 16.628], [5.653, 6.462, 20.854], [4.536, 1.21, 21.141], [0.728, 4.714, 22.666], [6.41, 3.204, 14.194], [8.376, 9.961, 20.658], [7.124, 9.961, 22.241], [9.786, 4.711, 21.142], [8.419, 8.211, 22.614], [5.22, 4.611, 17.004], [0.728, 8.208, 22.667], [2.885, 6.527, 18.492], [3.064, 6.575, 15.036], [6.666, 0.7, 12.922], [1.734, 1.331, 18.632], [4.201, 2.779, 17.117], [5.499, 1.04, 15.364], [8.375, 6.461, 20.658], [0.403, 6.46, 20.847], [5.976, 4.711, 22.666], [7.064, 1.222, 18.904], [4.328, 4.747, 18.836], [4.54, 4.711, 21.137], [5.975, 1.21, 22.667], [3.122, 2.956, 20.654], [3.167, 1.212, 22.617], [6.67, 3.207, 17.379], [8.372, 2.964, 20.657], [1.782, 8.187, 18.705], [5.655, 9.962, 20.848], [8.521, 10.031, 11.901], [1.698, 3.116, 16.613], [7.502, 7.57, 10.02], [7.87, 9.766, 15.485], [9.564, 8.268, 18.988], [8.004, 1.275, 15.007], [2.54, 8.198, 11.906], [2.935, 4.52, 11.907], [6.633, 5.998, 17.524], [1.57, 10.05, 16.897], [4.25, 6.595, 16.826], [3.632, 4.452, 15.341], [3.81, -0.051, 15.101], [5.092, 0.664, 11.744], [1.308, 1.07, 12.983], [0.329, 8.257, 17.129], [0.207, 4.773, 17.134], [1.509, 3.499, 13.974]]}, "run_times": ["melt and quench of 2 cells with the learned potential PET-MAD, 64 runs (162 atoms): 2,270 to 4,951 s each on 4 vCPUs (AMD EPYC, Intel Xeon).", "r²SCAN relaxation, 128 runs (162 atoms): 87 to 965 s each on 16 vCPUs (AMD EPYC, Intel Xeon).", "HSE06 single point, 4 runs (162 atoms): 624 to 1,263 s each on 16 vCPUs (AMD EPYC, Intel Xeon)."]}